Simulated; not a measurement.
{"formula": "Y4SiSe2S", "space_group": "P2/m", "property": "phonon-limited electrical resistivity", "method": {"name": "Harmonic phonons and their coupling to the electrons by linear response in r²SCAN, without spin–orbit coupling, and then the Boltzmann equation, whose result our own script scales to the converged plasma energy", "program": "dft", "known_error": "In our tests it gave 0.35 to 1.6 times the measured resistivities of 37 compounds, and typically 0.85 times."}, "notes": ["Se and S are ordered here on sites with like surroundings, over which a real sample may mix them at random. The resistivity is the ordered model's. Scattering by disorder is left out, and can far outweigh the phonons', so the disordered alloy's may be many times higher.", "The mesh of phonons stands for a supercell 11 Å wide. The electrons' smearing of 0.4 eV, with which the phonons were calculated, can hide a weak charge-density wave. For the sums over the Fermi surface, the phonons and their coupling were interpolated onto a much denser mesh.", "The resistivity that is given without an axis is the inverse of the conductivity's mean over directions, the mean free path is a mean too, and the plasma energy a root mean square.", "In our tests on 20 superconductors, λ in r²SCAN was typically 1.5 times the value inferred from experiment."], "caution": "Some of these results are doubtful; see the notes after them.", "values": {"resistivity_300K_microohm_cm": 24, "principal_resistivity_300K_microohm_cm": [20, 24, 29], "directions_of_principal_resistivity": ["at 10° to a", "along b", "at 29° to c"], "resistivity_rise_300K_percent_per_K": 0.37, "resistivity_77K_microohm_cm": 3.6, "resistivity_of_8nm_wire_along_best_of_three_axes_300K_microohm_cm": 44, "current_weighted_mean_free_path_300K_nm": 8.8, "drude_lifetime_300K_fs": 12, "electronic_thermal_conductivity_by_wiedemann_franz_300K_W_per_m_K": 31, "plasma_energy_eV": 4.1, "principal_plasma_energy_eV": [3.7, 4.2, 4.5], "directions_of_principal_plasma_energy": ["at 28° to c", "along b", "at 9° to a"], "root_mean_square_fermi_speed_1e6_m_per_s": 0.69, "states_of_both_spins_at_fermi_level_per_eV_per_atom": 0.33, "electron_phonon_coupling_lambda": 0.3, "transport_electron_phonon_coupling": 0.36, "phonon_energy_below_which_half_of_the_transport_coupling_lies_meV": 16, "phonon_energy_below_which_half_of_the_resistivity_at_77K_lies_meV": 15}, "structure": {"cell": {"a": 6.992, "b": 4.046, "c": 7.092, "beta": 109.23}, "sites": [["Y", "2m", 0.2522, 0, 0.7681], ["Y", "2n", 0.2417, 0.5, 0.2337], ["Si", "1a", 0, 0, 0], ["Se", "1f", 0, 0.5, 0.5], ["Se", "1g", 0.5, 0, 0.5], ["S", "1e", 0.5, 0.5, 0]], "relaxed_in": "r²SCAN", "starting_structure": "a calculated one from the Alexandria database"}, "ground_state": {"method": "r²SCAN", "program": "dft", "energy_above_hull_meV_per_atom": 6, "magnetic_order": "none"}, "notes_on_the_results": {"notes": ["In μΩ cm, the resistivity is 1207 times the transport coupling, λ_tr, over the square of the plasma energy in eV, times 0.95 for how fully 300 K excites the phonons, and times 0.98 for the rest: the current favours the states that scatter least, and the bands change within kT of the Fermi level. The rise with temperature and the value at 77 K are by Ziman's formula, which at 77 K lay 10 to 80% above the full Boltzmann equation in our tests.", "The wire is a square one along a, the best of three directions at right angles, whose walls scatter every electron diffusely. Wires in other directions may differ: in our two tests on cubic metals, they gave up to 7% more in NiAl, and about twice as much in ReO₃.", "The mean free path isn't scaled to the converged plasma energy, and its convergence with the mesh for the Fermi surface wasn't checked. With an eighth of the points on the mesh for the Fermi surface, the resistivity comes out 2% lower, and changes by up to 3% along single directions, and the wire's differs by 1%. The full mesh's density of states is within 3% of the converged one. The phonons' own mesh wasn't refined. The phonons were calculated directly at none of the wavevectors that would double the primitive cell, so an instability there could be missed."]}, "run_times": {"this_property": ["r²SCAN single point (8 atoms, 54 k-points): 10 s on 4 vCPUs (Intel Xeon).", "r²SCAN single point (8 atoms, 432 k-points): 12 s on 16 vCPUs (Intel Xeon).", "r²SCAN relaxation (8 atoms, 224 k-points, 2 steps): 10 s on 16 vCPUs (Intel Xeon).", "r²SCAN DFPT electron–phonon coupling with its ground state, Boltzmann resistivity and Eliashberg equations (8 atoms, 243 k-points, 9-point q-mesh, 4,608-point fine k- and q-mesh): 19 min on 60 vCPUs (Intel Xeon).", "Together these used 19 vCPU-hours."]}}